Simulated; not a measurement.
{"formula": "Zr5AgSb3", "space_group": "P6_3/mcm", "property": "surface energy and work function", "of": {"face": "(1 0 -1 1)", "termination": "half a plane of Ag, with Zr at 0.13 Å beneath it as cut"}, "method": {"name": "r²SCAN on a slab", "program": "dft", "known_error": "In our r²SCAN tests, work functions were 0.2 eV too low on average and up to 0.7 (37 faces of 16 crystals), and five elements' mean surface energies within 21% of measurement; compounds' are untested."}, "notes": ["The surface stress is rough: in our test on one face of a metal, it went from 0.8 to 1.9 N/m with the mesh and the thickness.", "The cut leaves half of one plane on each side, and a face that ends in a whole plane can have very different values.", "The cut breaks 19.2 Zr–Sb (2.97 to 3.09 Å), 9.6 Zr–Zr (2.94 to 3.49 Å), 6.0 Zr–Ag (2.84 Å) and 1.2 Ag–Ag (2.94 Å) bonds per nm², for the two new faces together.", "The slab is bare and stoichiometric. A learned potential (PET-OMat) chose its cut and starting positions, from which r²SCAN relaxed it. A reconstruction may have been missed, and no other thickness was tried.", "The values leave out spin–orbit coupling."], "caution": "Some of these results are doubtful; see the notes after them.", "values": {"surface_energy_J_per_m2": 1.41, "work_function_eV": 3.65, "tensile_surface_stress_averaged_over_directions_N_per_m": 2.3, "outer_atoms_move_out_from_slab_middle_A": {"Ag": 0.24}}, "structure": {"cell": {"a": 8.707, "c": 5.882}, "sites": [["Zr", "4d", "1/3", "2/3", 0], ["Zr", "6g", 0.2789, 0, 0.25], ["Ag", "2b", 0, 0, 0], ["Sb", "6g", 0.6201, 0, 0.25]], "relaxed_in": "r²SCAN", "starting_structure": "a calculated one from the Materials Project", "slab": {"atoms": 108, "thickness_A": 13.9, "surface_cell": {"a": 10.51, "b": 16.19, "gamma": 78.3}}}, "ground_state": {"method": "r²SCAN", "program": "dft", "energy_above_hull_meV_per_atom": 0, "magnetic_order": "none"}, "notes_on_the_results": {"notes": ["Relaxing moves Ag atoms by up to 1.2 Å, so the values are of a face that has rearranged, and may no longer end as it was cut.", "Another cut of this face gives 1.42 J/m², as the mean of its two sides."]}, "run_times": {"this_property": ["The learned potential PET-OMat, first guess at the structure, which DFT may not use (18 atoms): 9 s on 4 vCPUs (Intel Xeon).", "The learned potential PET-OMat, screening and relaxations of candidate slabs, 3 runs (at most 112 atoms): from 58 s (1 face) to 3.6 min (12 faces) on 16 vCPUs (AMD EPYC), summing to 6.4 min.", "r²SCAN relaxation in a fixed cell, 5 runs (cell with vacuum): from 27 s (36 atoms, 35 k-points, 5 steps) to 15 min (108 atoms, 12 k-points, 8 steps) on 16 vCPUs, summing to 22 min.", "r²SCAN single point, 10 runs: from 13 s (18 atoms, 588 k-points) to 4.1 min (36 atoms, 336 k-points) on 16 vCPUs, summing to 17 min.", "Together these used 12 vCPU-hours.", "These runs were for 5 cuts of its faces together."]}}